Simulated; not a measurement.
{"material": "CaMg₂ on diamond(111)", "family": "contacts to diamond", "design": {"semiconductor": "diamond", "face": "(111)", "contact": "CaMg2", "termination": null}, "name": "CaMg₂ on diamond(111)", "semiconductor": "diamond", "semiconductor_face": "(111)", "contact": "CaMg2", "contact_structure": "relaxed from COD 4313238", "contact_space_group": "P6_3/mmc", "spin": "none, so any magnetic order is left out", "terminating_element": null, "segregated_element": null, "method": "Periodic cells of alternating semiconductor and contact, each with two interfaces and its own orientation of the contact, which takes the strain. The learned potential PET-MAD chose each cell's endings and arrangement. Our DFT code then relaxed all but the semiconductor's middle in r²SCAN (PAW, 480 eV). A barrier joins r²SCAN's Fermi level to the bulk's HSE06 band edges through the electrostatic potential in that middle, with spin–orbit coupling in the valence edge. It and the interface energy are means of the cell's two interfaces. The interface energy is against the bulk semiconductor and the strained contact, whose strain energy is the learned potential's, at the chemical potentials given, which are in the middle of any range that is left free, and against the pure element for any added atoms. That with no reservoir has each cell at the potentials that favour it least, of those that the two crystals allow. A relaxation has settled once its forces are under 0.12 eV/Å and the next step promises under 0.03 eV, or once they are under 0.35 eV/Å and two steps have gained under 0.03 eV.", "check_against_measurements": {"summary": "This method failed its comparison with measurements on such contacts. Against published hole barriers of 38 contacts on bare or terminated diamond, it was 0.62 eV off (root mean square), and 0.31 eV too high on average. The difference between two contacts or terminations was 0.66 eV off, which ties with the 0.67 eV of predicting none. Compounds and interface energies are unchecked. That comparison came before terminated faces were made to keep their order, and a rerun of most of those cases was no better. The calculated gap is 5.30 eV, against a measured 5.47 (as quoted by Baumann and Nemanich, Journal of Applied Physics 83, 2072, 1998). So these values are this method's, and aren't known to be a real contact's.", "properties": {}}, "notes": ["with one cell, the barrier is that of the arrangement found, and another search could give a different one", "every interface is clean and at 0 K; the search lets the outer 3 to 4 Å of each crystal mix, which for a reactive metal can take up most or all of the contact, as that may be only 11 Å thick", "the search is short and can miss the lowest arrangement, and the barriers have no image lowering or band bending", "the k-mesh is shifted to leave out the zone's centre, so states at a band's very edge aren't sampled; a negative barrier means that the Fermi level lies in the band, and its size is rough", "VASP supplied the band edges' small steps from the k-mesh to the true extrema, and the spin–orbit shift"], "electron_barrier_eV": 4.04, "hole_barrier_eV": 1.26, "hse06_band_gap_eV": 5.3, "interface_energy_J_per_m2": 2.94, "interface_energy_with_no_reservoir_J_per_m2": 2.96, "values_are": "means over the cells", "cells_without_a_result": 0, "barrier_standard_error_eV": 0.14, "barrier_standard_error_is": "from the 0.14 eV by which such a contact's cells usually scatter", "chemical_potentials_against_the_elements_eV": {"C": 0.0, "Ca": -0.2, "Mg": -0.1}, "cells": [{"contact_face": "(0001)", "contact_strains_percent": [7.0, 7.0], "area_angstrom2": 38.4, "formula": "C140Ca6Mg13", "electron_barrier_eV": 4.04, "hole_barrier_eV": 1.26, "interface_energy_J_per_m2": 2.94, "k_mesh": [6, 6, 1], "largest_force_eV_per_angstrom": 0.336, "relaxation_settled": true, "thickest_mixed_layer_angstrom": 0.0, "contact_atoms": 19, "contact_atoms_over_3.6_angstrom_from_the_semiconductors": 11, "structure_from_the_learned_potential": {"lattice_angstrom": [[-1.259, 6.541, 0.0], [-5.035, -4.361, 0.0], [-0.719, 1.933, 34.854]], "species": ["Ca", "Mg", "Ca", "Mg", "Mg", "Mg", "C", "C", "C", "C", "C", "C", "C", "C", "C", "C", "C", "C", "C", "C", "C", "C", "C", "C", "C", "C", "C", "C", "C", "C", "C", "C", "C", "C", "C", "C", "C", "C", "C", "C", "C", "C", "C", "C", "C", "C", "C", "C", "C", "C", "C", "C", "C", "C", "C", "C", "C", "C", "C", "C", "C", "C", "C", "C", "C", "C", "C", "C", "C", "C", "C", "C", "C", "C", "C", "C", "C", "C", "C", "C", "C", "C", "C", "C", "C", "C", "C", "C", "C", "C", "C", "C", "C", "C", "C", "C", "C", "C", "C", "C", "C", "C", "C", "C", "C", "C", "C", "C", "C", "C", "C", "C", "C", "C", "C", "C", "C", "C", "C", "C", "C", "C", "C", "C", "C", "C", "C", "C", "C", "C", "C", "C", "C", "C", "C", "C", "C", "C", "C", "C", "C", "C", "C", "C", "C", "C", "Mg", "Mg", "Ca", "Ca", "Mg", "Mg", "Mg", "Ca", "Mg", "Ca", "Mg", "Mg", "Mg"], "cartesian_positions_angstrom": [[-1.188, 5.908, -13.204], [-3.638, -1.283, -12.557], [-3.168, 2.294, -10.712], [-1.535, -0.834, -10.221], [-4.86, -2.888, -10.206], [-5.132, -0.028, -10.145], [-3.767, 0.724, -8.518], [-1.252, 0.724, -8.5], [-5.017, 2.893, -8.493], [-2.502, 2.92, -8.477], [-1.275, 5.1, -8.458], [-5.04, -1.461, -8.468], [-2.535, -1.47, -8.445], [-2.51, 1.459, -8.06], [-3.767, 3.623, -8.038], [-1.264, 3.634, -8.004], [-5.027, 1.453, -8.017], [-3.777, -0.731, -8.006], [-5.024, -2.912, -7.985], [-1.268, -0.73, -7.979], [-2.518, 1.451, -6.421], [-1.265, 3.626, -6.408], [-5.034, 1.451, -6.414], [-3.766, 3.63, -6.415], [-1.252, -0.725, -6.401], [-3.78, -0.724, -6.4], [-5.031, -2.915, -6.408], [-2.515, -0.002, -5.92], [-3.775, 2.18, -5.918], [-3.767, -2.185, -5.917], [-2.515, 4.36, -5.906], [-5.044, -0.002, -5.91], [-6.288, 2.175, -5.906], [-1.26, 2.173, -5.91], [-2.515, 0.001, -4.37], [-0.001, -0.007, -4.363], [-3.775, -2.182, -4.37], [-2.522, 4.363, -4.367], [-5.031, -0.0, -4.363], [-3.772, 2.178, -4.367], [-1.254, 2.176, -4.368], [-5.034, -1.456, -3.856], [-1.26, 5.079, -3.854], [-3.774, 0.726, -3.854], [-5.035, 2.904, -3.854], [-1.256, 0.728, -3.849], [-2.51, 2.908, -3.859], [-2.519, -1.454, -3.851], [-5.036, -1.454, -2.313], [-1.259, 5.088, -2.313], [-3.777, 0.727, -2.313], [-5.036, 2.907, -2.313], [-1.259, 0.727, -2.313], [-2.518, 2.907, -2.313], [-2.518, -1.454, -2.313], [-3.777, -0.727, -1.799], [-5.036, 1.454, -1.799], [-2.518, 1.454, -1.799], [-3.777, 3.634, -1.799], [-5.036, -2.907, -1.799], [-1.259, 3.634, -1.799], [-1.259, -0.727, -1.799], [-3.777, -0.727, -0.257], [-5.036, 1.454, -0.257], [-2.518, 1.454, -0.257], [-3.777, 3.634, -0.257], [-5.036, -2.907, -0.257], [-1.259, 3.634, -0.257], [-1.259, -0.727, -0.257], [-2.518, 0.0, 0.257], [-3.777, 2.18, 0.257], [-1.259, 2.18, 0.257], [-2.518, 4.361, 0.257], [-3.777, -2.18, 0.257], [-5.036, 0.0, 0.257], [-1.259, 6.541, 0.257], [-2.518, 0.0, 1.799], [-3.777, 2.18, 1.799], [-1.259, 2.18, 1.799], [-2.518, 4.361, 1.799], [-3.777, -2.18, 1.799], [-5.036, 0.0, 1.799], [-1.259, 6.541, 1.799], [-1.259, 0.727, 2.313], [-2.518, 2.907, 2.313], [-5.036, -1.454, 2.313], [-1.259, 5.088, 2.313], [-2.518, -1.454, 2.313], [-3.777, 0.727, 2.313], [-5.036, 2.907, 2.313], [-1.263, 0.726, 3.854], [-2.516, 2.91, 3.851], [-5.035, -1.458, 3.854], [-1.258, 5.087, 3.852], [-2.52, -1.45, 3.854], [-3.777, 0.729, 3.851], [-5.038, 2.909, 3.851], [-5.036, 1.456, 4.369], [-3.777, 3.635, 4.363], [-3.78, -0.722, 4.365], [-2.521, 1.457, 4.367], [-1.257, 3.633, 4.368], [-1.257, -0.728, 4.368], [-5.038, -2.911, 4.371], [-3.776, -0.728, 5.903], [-3.778, 3.632, 5.902], [-1.257, -0.732, 5.906], [-1.258, 3.638, 5.906], [-5.037, 1.454, 5.91], [-5.036, -2.904, 5.91], [-2.519, 1.456, 5.907], [-3.778, 2.183, 6.42], [-2.515, -0.003, 6.419], [-3.774, -2.18, 6.421], [-6.298, 2.182, 6.418], [-1.26, 2.185, 6.42], [-5.033, -0.001, 6.418], [-2.521, 4.356, 6.422], [-3.776, 2.179, 7.966], [-2.516, -0.006, 7.964], [-6.292, 2.183, 7.968], [-1.259, 2.182, 7.966], [-3.778, -2.181, 7.972], [-5.039, 0.002, 7.963], [-2.519, 4.366, 7.974], [-3.775, 0.727, 8.461], [-5.03, -1.454, 8.468], [-1.264, 0.725, 8.464], [-2.517, 2.909, 8.468], [-1.26, 5.091, 8.47], [-5.03, 2.91, 8.474], [-2.524, -1.457, 8.472], [-1.263, 0.721, 10.034], [-3.783, 0.734, 10.038], [-5.038, -1.448, 10.073], [-2.513, 2.909, 10.08], [-5.043, 2.908, 10.083], [-2.523, -1.453, 10.082], [-1.261, 5.078, 10.082], [-1.242, 3.625, 10.505], [-3.781, -0.695, 10.535], [-5.055, 1.46, 10.514], [-2.522, 1.457, 10.544], [-5.053, -2.91, 10.54], [-1.266, -0.75, 10.55], [-3.766, 3.622, 10.564], [-1.209, 0.593, 12.264], [-4.043, 1.012, 12.345], [-3.787, -2.116, 12.444], [-2.092, 3.917, 12.645], [-5.683, 2.054, 14.994], [-2.523, 0.88, 15.043], [-5.117, -1.223, 15.276], [-3.196, 4.202, 16.767], [-4.416, 0.644, 17.524], [-0.672, 1.269, 18.063], [-1.334, 4.567, 19.976], [-3.147, -0.91, 19.955], [-3.786, 2.477, 19.929]]}, "structure_relaxed_in_r2scan": {"lattice_angstrom": [[-1.259, 6.541, 0.0], [-5.035, -4.361, 0.0], [-0.899, 1.938, 35.033]], "species": ["Ca", "Mg", "Ca", "Mg", "Mg", "Mg", "C", "C", "C", "C", "C", "C", "C", "C", "C", "C", "C", "C", "C", "C", "C", "C", "C", "C", "C", "C", "C", "C", "C", "C", "C", "C", "C", "C", "C", "C", "C", "C", "C", "C", "C", "C", "C", "C", "C", "C", "C", "C", "C", "C", "C", "C", "C", "C", "C", "C", "C", "C", "C", "C", "C", "C", "C", "C", "C", "C", "C", "C", "C", "C", "C", "C", "C", "C", "C", "C", "C", "C", "C", "C", "C", "C", "C", "C", "C", "C", "C", "C", "C", "C", "C", "C", "C", "C", "C", "C", "C", "C", "C", "C", "C", "C", "C", "C", "C", "C", "C", "C", "C", "C", "C", "C", "C", "C", "C", "C", "C", "C", "C", "C", "C", "C", "C", "C", "C", "C", "C", "C", "C", "C", "C", "C", "C", "C", "C", "C", "C", "C", "C", "C", "C", "C", "C", "C", "C", "C", "Mg", "Mg", "Ca", "Ca", "Mg", "Mg", "Mg", "Ca", "Mg", "Ca", "Mg", "Mg", "Mg"], "cartesian_positions_angstrom": [[-1.055, 5.949, -13.224], [-3.542, -1.228, -12.608], [-3.165, 2.279, -10.58], [-1.57, -0.801, -10.233], [-4.835, -2.86, -10.222], [-5.116, -0.03, -10.146], [-3.771, 0.728, -8.496], [-1.251, 0.735, -8.485], [-5.014, 2.901, -8.463], [-2.494, 2.926, -8.42], [-1.273, 5.1, -8.45], [-5.03, -1.456, -8.467], [-2.526, -1.454, -8.446], [-2.516, 1.464, -8.041], [-3.766, 3.638, -8.043], [-1.257, 3.637, -7.996], [-5.03, 1.46, -8.019], [-3.768, -0.728, -8.001], [-5.023, -2.91, -7.99], [-1.264, -0.72, -7.984], [-2.522, 1.452, -6.424], [-1.255, 3.636, -6.416], [-5.034, 1.457, -6.417], [-3.774, 3.639, -6.42], [-1.25, -0.727, -6.414], [-3.774, -0.721, -6.413], [-5.034, -2.904, -6.419], [-2.509, -0.0, -5.921], [-3.777, 2.189, -5.93], [-3.773, -2.18, -5.92], [-2.515, 4.357, -5.915], [-5.036, 0.004, -5.919], [-6.289, 2.184, -5.914], [-1.264, 2.18, -5.922], [-2.512, 0.0, -4.367], [0.003, 0.0, -4.364], [-3.775, -2.18, -4.365], [-2.516, 4.363, -4.366], [-5.036, 0.004, -4.369], [-3.773, 2.185, -4.371], [-1.259, 2.18, -4.371], [-5.037, -1.451, -3.86], [-1.259, 5.088, -3.855], [-3.775, 0.73, -3.861], [-5.032, 2.906, -3.856], [-1.253, 0.731, -3.854], [-2.515, 2.91, -3.859], [-2.514, -1.456, -3.854], [-5.036, -1.454, -2.313], [-1.259, 5.088, -2.313], [-3.777, 0.727, -2.313], [-5.036, 2.907, -2.313], [-1.259, 0.727, -2.313], [-2.518, 2.907, -2.313], [-2.518, -1.454, -2.313], [-3.777, -0.727, -1.799], [-5.036, 1.454, -1.799], [-2.518, 1.454, -1.799], [-3.777, 3.634, -1.799], [-5.036, -2.907, -1.799], [-1.259, 3.634, -1.799], [-1.259, -0.727, -1.799], [-3.777, -0.727, -0.257], [-5.036, 1.454, -0.257], [-2.518, 1.454, -0.257], [-3.777, 3.634, -0.257], [-5.036, -2.907, -0.257], [-1.259, 3.634, -0.257], [-1.259, -0.727, -0.257], [-2.518, 0.0, 0.257], [-3.777, 2.18, 0.257], [-1.259, 2.18, 0.257], [-2.518, 4.361, 0.257], [-3.777, -2.18, 0.257], [-5.036, 0.0, 0.257], [-1.259, 6.541, 0.257], [-2.518, 0.0, 1.799], [-3.777, 2.18, 1.799], [-1.259, 2.18, 1.799], [-2.518, 4.361, 1.799], [-3.777, -2.18, 1.799], [-5.036, 0.0, 1.799], [-1.259, 6.541, 1.799], [-1.259, 0.727, 2.313], [-2.518, 2.907, 2.313], [-5.036, -1.454, 2.313], [-1.259, 5.088, 2.313], [-2.518, -1.454, 2.313], [-3.777, 0.727, 2.313], [-5.036, 2.907, 2.313], [-1.262, 0.725, 3.855], [-2.512, 2.911, 3.854], [-5.034, -1.452, 3.854], [-1.254, 5.092, 3.854], [-2.518, -1.456, 3.856], [-3.775, 0.728, 3.854], [-5.036, 2.908, 3.856], [-5.032, 1.455, 4.372], [-3.773, 3.63, 4.37], [-3.776, -0.725, 4.368], [-2.518, 1.457, 4.367], [-1.255, 3.639, 4.369], [-1.257, -0.73, 4.366], [-5.038, -2.907, 4.368], [-3.77, -0.728, 5.91], [-3.776, 3.634, 5.914], [-1.26, -0.731, 5.91], [-1.249, 3.643, 5.916], [-5.031, 1.457, 5.917], [-5.032, -2.908, 5.914], [-2.509, 1.456, 5.912], [-3.767, 2.181, 6.419], [-2.513, 0.001, 6.423], [-3.775, -2.18, 6.428], [-6.296, 2.177, 6.419], [-1.253, 2.187, 6.42], [-5.023, 0.003, 6.426], [-2.516, 4.358, 6.423], [-3.772, 2.183, 7.97], [-2.509, 0.0, 7.97], [-6.289, 2.186, 7.972], [-1.244, 2.185, 7.976], [-3.765, -2.186, 7.979], [-5.029, 0.004, 7.975], [-2.514, 4.363, 7.98], [-3.766, 0.733, 8.474], [-5.015, -1.452, 8.469], [-1.253, 0.728, 8.479], [-2.511, 2.906, 8.462], [-1.256, 5.092, 8.462], [-5.026, 2.906, 8.487], [-2.516, -1.453, 8.484], [-1.248, 0.725, 10.041], [-3.771, 0.728, 10.034], [-5.024, -1.453, 10.081], [-2.505, 2.905, 10.091], [-5.031, 2.903, 10.09], [-2.514, -1.446, 10.078], [-1.253, 5.085, 10.074], [-1.235, 3.625, 10.405], [-3.771, -0.694, 10.542], [-5.037, 1.453, 10.515], [-2.509, 1.447, 10.535], [-5.037, -2.913, 10.551], [-1.257, -0.742, 10.541], [-3.757, 3.634, 10.541], [-1.179, 0.583, 12.276], [-3.981, 1.079, 12.333], [-3.738, -2.098, 12.472], [-1.993, 3.966, 12.554], [-5.647, 2.07, 15.084], [-2.468, 0.952, 15.119], [-5.046, -1.156, 15.354], [-3.161, 4.254, 16.791], [-4.335, 0.722, 17.589], [-0.624, 1.353, 18.147], [-1.318, 4.71, 19.973], [-3.106, -0.782, 20.001], [-3.776, 2.548, 20.021]]}}], "run_times": ["structure search with the learned potential PET-MAD (159 atoms): 1,053 s on 16 vCPUs (AMD EPYC).", "r²SCAN relaxation in our DFT code (159 atoms): 138 s on 16 vCPUs (Intel Xeon).", "r²SCAN single point in our DFT code (159 atoms): 257 s on 16 vCPUs (AMD EPYC)."]}